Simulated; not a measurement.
{"formula": "NaCuZrCl6", "space_group": "P-31c", "property": "spin–orbit splittings at the band edges", "method": {"name": "r²SCAN with spin–orbit coupling", "program": "dft", "known_error": "In our tests on 11 semiconductors with no atom heavier than tellurium, r²SCAN's split-off energies were typically 5% under the measured ones (in Carrier and Wei, arXiv:cond-mat/0403409), while its gaps are usually too narrow, and its spin splittings have had only one test against measurement (Sakano et al., arXiv:1205.3005)."}, "notes": ["The bands, and so the gap, were made self-consistent with spin–orbit coupling, with no atom moved.", "The crystal has an inversion, which with time reversal keeps every level twofold, so no band's spins are split.", "The remaining notes are on the crystal's structure and ground state.", "r²SCAN binds monovalent Cu in halides too weakly against divalent Cu and the metal, by 0.3 to 0.5 eV for each Cu atom in our tests against measurement. So it makes the real CuCl, CuBr and CuI unstable, and halides with less Cu too stable.", "r²SCAN+rVV10 puts Cu's and Ag's filled d levels too high, so such a compound's gap is typically 1 to 2 eV too narrow, and can close."], "values": {"r²SCAN_gap_without_the_coupling_eV": 1.29, "r²SCAN_gap_with_the_coupling_eV": 1.27, "valence_top_at": "Γ", "conduction_bottom_at": "M", "valence_spin_splitting_meV": 0, "valence_spin_splitting_coefficient_α_eV_Å": 0, "conduction_spin_splitting_meV": 0, "conduction_spin_splitting_coefficient_α_eV_Å": 0}, "structure": {"cell": {"a": 6.343, "c": 12.128}, "sites": [["Na", "2b", 0, 0, 0], ["Cu", "2c", "1/3", "2/3", 0.25], ["Zr", "2d", "2/3", "1/3", 0.25], ["Cl", "12i", 0.0044, 0.3564, 0.6326]], "relaxed_in": "r²SCAN+rVV10", "starting_structure": "a calculated one from the Alexandria database"}, "ground_state": {"method": "r²SCAN+rVV10", "program": "dft", "energy_above_hull_meV_per_atom": 30, "magnetic_order": "none"}, "notes_on_the_results": {"notes": ["Without the coupling, neither edge is a threefold level that lies clear of the other bands, so no split-off energy is given."]}, "run_times": {"this_property": ["r²SCAN single point, 2 runs (18 atoms): 17 s (108 k-points) and 20 s (32 k-points) on 4 vCPUs (Intel Xeon).", "r²SCAN single point with band energies, 2 runs (18 atoms, 32 k-points): 10 s (bands at 46 k-points) and 12 s (bands at 39 k-points) on 16 vCPUs (Intel Xeon).", "r²SCAN+SOC single point with band energies (18 atoms, 32 k-points, with a search for the band edges over many further k-points): 26 s on 16 vCPUs (Intel Xeon).", "Together these used 15 vCPU-minutes."]}}